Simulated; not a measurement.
{"formula": "CsMgMnCl6", "space_group": "C2", "property": "Bader charges", "method": {"name": "r²SCAN+U+rVV10 (U = 1.7 eV on Mn), with Bader's analysis of the density", "program": "our DFT code", "known_error": "In our tests on over 100 crystals, our DFT code's and VASP's mean charges of an element differed by 0.01 e in the median, and by about 0.3 e at most, in perchlorates, where our DFT code's match a calculation with all the electrons."}, "notes": ["Sites are numbered by element in the order of the structure's list, and are given only where an element's atoms differ by 0.05 e or more.", "A Bader charge is not an oxidation state: in a salt it's usually smaller, and in an alloy it also counts how the atoms share the space.", "Our own script averages the atoms' charges, and gives any maximum of the density on a bond between two like atoms of a non-metal or metalloid to those atoms.", "The remaining notes are on the crystal's structure and ground state.", "In our tests on five chlorides and bromides, the gap in r²SCAN with a U was up to 1.5 eV too narrow.", "r²SCAN+U+rVV10 can choose the wrong magnetic order, or give one to a crystal that really has none."], "caution": "The crystal's structure or ground state is in some doubt; see the notes after the results.", "structure": {"cell": {"a": 6.513, "b": 10.634, "c": 7.801, "beta": 92.74}, "sites": [["Cs", "2a", 0, 0, 0], ["Mg", "2b", 0, 0.668, 0.5], ["Mn", "2b", 0, 0.3226, 0.5], ["Cl", "4c", 0.1339, 0.4814, 0.6741], ["Cl", "4c", 0.1773, 0.1734, 0.6675], ["Cl", "4c", 0.1901, 0.8054, 0.6963]], "relaxed_in": "r²SCAN+U+rVV10 (U = 1.7 eV on Mn)", "starting_structure": "a calculated one from the Alexandria database"}, "values": {"mean_charges_e": {"Cs": 0.9, "Mg": 1.74, "Mn": 1.62, "Cl": -0.71}, "charges_of_unlike_sites_e": {"Cl1": -0.66, "Cl2": -0.67, "Cl3": -0.8}, "mean_basin_volumes_Å3": {"Cs": 38.6, "Mg": 5.5, "Mn": 9.6, "Cl": 31.4}}, "ground_state": {"method": "r²SCAN+U+rVV10", "program": "our DFT code", "energy_above_hull_meV_per_atom": 52, "magnetic_order": "ferromagnetic", "kind_of_order_is_decided_in_this_method": false}, "notes_on_the_results": {"notes": ["The basins leave out 10% of the cell, where the density is under 0.001 electrons per bohr³.", "The remaining notes are on the crystal's structure and ground state.", "The magnetic order is undecided, since the lowest states are too close to rank with confidence."]}, "run_times": {"this_property": ["Our DFT code, r²SCAN+U+rVV10 single point with Bader charges (9 atoms, 144 k-points, spin-polarised): 23 s on 16 vCPUs (AMD EPYC)."]}}